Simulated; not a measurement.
{"material": "amorphous Bi₆₃Nb₂₅Al₁₂ oxide", "nominal_atomic_percent": {"Al": 4.36, "Bi": 22.91, "Nb": 9.09, "O": 63.64}, "how_its_cells_were_made": "The learned potential PET-MAD-S 1.6 cooled 6 melts of about 99 atoms (starting temperature 3500 to 4400 K) at 78 to 96 K/ps, with its pressure corrected to DFT's, to 45% of their starting temperature, and then to 300 K in a few ps. VASP, in r²SCAN+rVV10 without spin, then relaxed each glass's atoms and volume at 0 K. Springs kept the hot anions from pairing. So fast a quench leaves more disorder than a real glass has, and the composition may really crystallise or unmix.", "cell": "Number 5 of 6. One cell's values scatter about the glass's.", "atoms_in_the_cell": {"Al": 5, "Bi": 22, "Nb": 9, "O": 63}, "structure": {"method": "A learned potential's quench, last relaxed in r²SCAN+rVV10 by our DFT code.", "cubic_cell_side_angstrom": 11.674, "positions_angstrom": {"Al": [[9.22, 9.51, 6.8], [6.53, 2.59, 9.11], [5.55, 8.72, 1.99], [9.28, 9.49, 3.75], [3.9, 7.66, 9.05]], "Bi": [[8.3, 9.97, 0.35], [0.18, 4.73, 0.45], [4.67, 4.88, 11.09], [0.98, 10.28, 3.99], [3.49, 0.43, 2.43], [11.2, 1.08, 1.51], [1.2, 3.11, 3.98], [11.07, 6.17, 4.24], [3.16, 6.06, 4.88], [6.46, 8.88, 5.4], [7.22, 1.94, 0.34], [11.57, 11.34, 7.55], [9.22, 3.61, 6.55], [6.23, 5.47, 7.78], [8.89, 3.43, 3.09], [8.45, 6.02, 11.06], [3.45, 3.43, 7.37], [10.81, 8.48, 9.85], [4.96, 3.07, 4.26], [10.04, 2.33, 9.83], [5.33, 10.88, 10.73], [3.19, 11.5, 6.44]], "Nb": [[2.42, 1.66, 10.35], [2.44, 7.61, 0.59], [11.12, 8.2, 1.38], [1.38, 8.32, 7.04], [9.48, 0.78, 5.02], [7.04, 8.75, 8.69], [10.92, 5.96, 7.82], [6.45, 5.7, 2.75], [6.86, 11.58, 3.02]], "O": [[7.32, 9.88, 7.12], [9.09, 8.71, 8.4], [8.25, 2.75, 8.69], [8.61, 8.76, 5.22], [4.65, 5.28, 3.52], [8.11, 1.16, 2.26], [9.52, 11.26, 6.65], [6.42, 11.67, 0.81], [6.39, 3.99, 10.24], [5.54, 3.05, 7.76], [3.21, 2.53, 3.04], [3.94, 8.23, 1.52], [0.21, 3.15, 1.89], [10.84, 6.04, 1.77], [3.03, 8.0, 10.52], [5.45, 1.1, 3.43], [10.85, 9.96, 0.96], [2.41, 1.12, 8.58], [8.13, 5.56, 3.53], [6.44, 7.47, 6.99], [4.63, 6.01, 9.24], [3.05, 11.07, 4.28], [10.47, 1.63, 3.58], [10.37, 8.29, 3.14], [7.7, 11.46, 4.69], [8.97, 1.13, 11.2], [0.48, 6.43, 6.36], [9.35, 7.94, 0.09], [7.27, 10.17, 9.91], [11.0, 4.12, 8.0], [8.21, 2.38, 4.85], [0.69, 1.73, 11.05], [3.03, 7.57, 7.53], [2.53, 5.83, 0.76], [11.1, 9.32, 6.81], [6.5, 3.68, 2.71], [7.27, 7.06, 9.59], [1.24, 0.38, 2.49], [3.24, 3.36, 10.34], [3.38, 0.52, 11.41], [0.46, 7.51, 11.48], [6.4, 9.01, 0.48], [10.42, 1.85, 6.32], [8.1, 9.92, 2.55], [5.13, 8.91, 8.93], [6.15, 7.59, 3.25], [6.1, 1.21, 10.11], [0.47, 7.41, 8.61], [9.94, 3.89, 11.27], [3.65, 1.79, 6.01], [5.47, 10.23, 2.89], [6.51, 5.94, 0.93], [1.76, 8.58, 5.24], [1.7, 9.97, 7.9], [1.27, 5.27, 3.64], [9.43, 6.09, 6.82], [10.39, 4.18, 4.66], [2.68, 4.08, 5.38], [10.3, 10.86, 4.16], [1.26, 8.39, 2.04], [10.14, 6.42, 9.65], [1.07, 0.02, 5.84], [4.62, 5.19, 6.46]]}}, "density": {"method": "The volume that VASP's r²SCAN+rVV10 gave after the learned potential's quench.", "known_error": "It was 4% from the measured density (root mean square) in 45 oxide glasses and dense films.", "g_per_cm3": 6.86}, "thermal_conductivity": {"method": "Calculated by the harmonic theory of Allen and Feldman, in r²SCAN+rVV10 without spin, by our plane-wave PAW DFT code. That relaxed the cell's atoms again at its volume, to 0.003 eV/Å, and found its force constants by perturbation theory, at 500 eV and Γ. They were interpolated to 4×4×4 wavevectors, with the long-ranged forces of the Born charges. A mode's diffusivity sums its couplings to the others by the heat flux, and we gave that sum's delta function a Gaussian's standard deviation of 0.95 meV, which is four spacings of the lower half of the modes. The modes have Bose–Einstein statistics, and the structure is frozen at every temperature. Anharmonicity, the long free paths of sound waves, any electrons' heat and a film's interfaces are left out.", "known_error": "It usually reads low, and it failed its check on films. For about 55 bulk oxide glasses at room temperature, it gave a median 0.8 of the measured value, and 0.65 to 1.1 for eight in ten. About a quarter of those were measured as diffusivities, which we multiplied by our own heat capacities. For 19 oxide and nitride films the median was 0.8 too, but that range was 0.5 to 1.6, and it predicted the changes between one laboratory's films no better than assuming none. In–Zn and In–Ga–Zn oxides read 0.45 to 0.75, and no oxide of Hf or Zr could be checked. Other temperatures are nearly unchecked, and the cold values can be much lower still, as Si₃N₄'s was at 100 K.", "at_300_k_w_per_m_k": 0.536, "along_x_y_and_z_at_300_k_w_per_m_k": [0.566, 0.518, 0.524], "by_temperature_w_per_m_k": {"100 K": 0.286, "150 K": 0.38, "200 K": 0.45, "250 K": 0.5, "300 K": 0.536, "400 K": 0.581, "500 K": 0.606, "600 K": 0.621}}, "dielectric_response": {"method": "Perturbation theory in r²SCAN+rVV10 by our DFT code, on a shifted 2×2×2 mesh, with the ions' part from the harmonic modes at Γ. One soft mode can dominate that part in a cell.", "known_error": "These weren't themselves checked against measurements. In 356 oxide cells both constants were a median 2% above those of a method in VASP, whose static constant erred by about 25% against measured oxides. That one was 1.6 to 1.8 times too high for five of nine films with much La or Zr, and only 0.4 to 0.6 of the four highest measured constants, those of Nb₂O₅, SrTa₂O₆, LaLuO₃ and a bismuth borate.", "electronic_dielectric_constant": 4.62, "static_dielectric_constant": 28.0, "mean_born_charges_e": {"Al": 3.19, "Bi": 4.05, "Nb": 5.52, "O": -2.45}}, "run_times": ["r²SCAN+rVV10 relaxation, perturbation theory with a field and Allen–Feldman sums in our DFT code (99 atoms): 754 s on 16 vCPUs (AMD EPYC)."]}